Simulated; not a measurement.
{"material": "amorphous Si₄₈C₂₄B₁₇N₁₁ at 2.307 g/cm³", "nominal_atomic_percent": {"B": 17.0, "C": 24.0, "N": 11.0, "Si": 48.0}, "how_its_cells_were_made": "Learned potentials (NEPs) cooled 6 melts of about 100 atoms (starting temperature 3200 to 3700 K) at 7 to 31 K/ps, at the stated density. Of several coolings of each, the amorphous one of lowest energy was annealed by the learned potential PET-MAD. The amorphous ones were 1 from NEP89 and 5 from the NEP fitted to PBEsol. VASP, in r²SCAN+rVV10 without spin, then relaxed each glass's atoms at 0 K. Springs hindered gas molecules from forming while it was hot. The density is an input. So fast a quench leaves far more dangling bonds than a real film has, and the composition may really crystallise or unmix.", "cell": "Number 1 of 6. One cell's values scatter about the glass's.", "atoms_in_the_cell": {"B": 17, "C": 24, "N": 11, "Si": 48}, "structure": {"method": "A learned potential's quench, last relaxed in r²SCAN+rVV10 by our DFT code.", "cubic_cell_side_angstrom": 11.243, "positions_angstrom": {"B": [[0.5, 5.2, 6.47], [4.1, 6.02, 9.53], [7.8, 10.88, 7.37], [8.99, 10.81, 1.5], [2.53, 4.1, 10.9], [2.8, 8.93, 2.2], [4.15, 2.13, 0.08], [8.02, 5.51, 3.47], [1.64, 4.4, 4.18], [8.35, 2.05, 2.34], [10.37, 0.87, 7.62], [2.97, 3.43, 2.1], [10.22, 11.21, 6.0], [0.58, 0.43, 6.75], [2.42, 0.37, 9.11], [7.67, 8.84, 5.46], [6.17, 4.53, 10.42]], "C": [[9.19, 0.05, 7.03], [7.15, 2.25, 1.41], [9.22, 5.52, 8.15], [5.02, 1.66, 4.7], [8.88, 8.74, 8.97], [5.63, 4.15, 3.74], [4.32, 8.56, 7.76], [9.06, 5.11, 4.55], [11.05, 6.54, 5.96], [2.96, 6.3, 8.42], [5.29, 2.14, 7.82], [4.64, 9.34, 4.69], [7.68, 9.32, 4.0], [6.08, 5.0, 0.72], [4.11, 2.41, 1.68], [6.98, 9.71, 6.65], [5.27, 1.13, 10.74], [5.41, 10.92, 2.14], [10.48, 10.64, 4.53], [7.84, 10.55, 0.47], [5.07, 4.81, 9.32], [1.54, 4.43, 5.74], [0.78, 5.33, 3.33], [6.8, 7.0, 8.53]], "N": [[9.12, 0.82, 2.36], [7.37, 3.81, 10.02], [4.52, 7.08, 10.44], [2.32, 4.28, 1.08], [8.32, 7.67, 6.09], [3.37, 3.03, 10.4], [6.31, 9.14, 10.23], [10.2, 7.75, 3.36], [7.29, 0.05, 8.75], [2.73, 3.62, 3.53], [9.84, 9.75, 1.93]], "Si": [[1.61, 5.52, 9.51], [0.65, 10.92, 8.7], [8.9, 3.21, 4.01], [9.24, 6.17, 6.27], [7.76, 10.03, 9.89], [4.1, 6.74, 6.95], [8.73, 7.06, 0.41], [2.33, 1.21, 7.27], [6.46, 0.57, 0.85], [10.72, 8.89, 8.71], [4.43, 7.41, 4.67], [3.98, 10.05, 1.16], [10.08, 1.02, 3.79], [1.71, 5.75, 1.87], [1.07, 7.81, 10.06], [5.23, 6.73, 0.8], [10.41, 8.14, 1.64], [6.07, 9.84, 3.53], [10.98, 4.67, 8.28], [4.1, 3.36, 4.6], [5.1, 9.82, 6.53], [9.48, 9.34, 3.59], [6.13, 5.94, 4.0], [6.55, 3.38, 7.02], [2.48, 8.17, 8.22], [10.75, 6.3, 4.13], [4.07, 3.35, 8.76], [6.04, 1.12, 9.12], [7.95, 5.17, 1.44], [6.94, 8.66, 0.58], [6.6, 2.83, 4.76], [8.28, 3.83, 8.49], [3.59, 7.06, 2.5], [10.16, 2.52, 8.82], [7.71, 8.31, 7.58], [5.9, 5.55, 7.77], [3.7, 0.01, 10.53], [4.54, 0.93, 6.43], [8.4, 3.22, 0.11], [8.5, 6.84, 9.36], [2.9, 3.64, 6.65], [4.3, 0.94, 3.05], [1.39, 8.0, 1.09], [5.71, 3.49, 1.88], [0.56, 8.17, 6.7], [5.42, 8.05, 9.27], [0.9, 10.17, 5.36], [2.96, 10.12, 3.87]]}}, "density": {"method": "It's an input.", "g_per_cm3": 2.31}, "pressure": {"method": "The static pressure at that density, in r²SCAN+rVV10 by our DFT code.", "known_error": "It was within 1.5 GPa of VASP's in 19 films. It depends on the quench, and isn't a prediction of a deposited film's stress.", "gpa": -4.0}, "thermal_conductivity": {"method": "Calculated by the harmonic theory of Allen and Feldman, in r²SCAN+rVV10 without spin, by our plane-wave PAW DFT code. That relaxed the cell's atoms again at its volume, to 0.003 eV/Å, and found its force constants by perturbation theory, at 500 eV and the k-point (¼, ¼, ¼). They were interpolated to 4×4×4 wavevectors. The long-ranged forces of the Born charges are left out in this cell, where the filled and empty levels at that k-point, which may be a defect's, lie within 0.5 eV, and the levels there are smeared by 0.05 eV. A mode's diffusivity sums its couplings to the others by the heat flux, and we gave that sum's delta function a Gaussian's standard deviation of 1.6 meV, which is four spacings of the lower half of the modes. The modes have Bose–Einstein statistics, and the structure is frozen at every temperature. Anharmonicity, the long free paths of sound waves, any electrons' heat and a film's interfaces are left out.", "known_error": "It failed its check, and can read far too low. For 17 films of silicon nitride, silicon and carbon at room temperature, it gave a median 0.7 of the measured value, and 0.4 to 1.0 for eight in ten. It told them apart no better than one constant does. Hydrogenated silicon came out at a third of the measured value, and a bulk diamond-like carbon at under a tenth. Three carbon films read 0.8 to 1.5 at room temperature, and 0.4 to 0.9 at 100 K.", "cautions": ["Some of these results are doubtful; see the notes after them."], "at_300_k_w_per_m_k": 0.828, "along_x_y_and_z_at_300_k_w_per_m_k": [0.73, 0.798, 0.957], "by_temperature_w_per_m_k": {"100 K": 0.383, "150 K": 0.568, "200 K": 0.692, "250 K": 0.773, "300 K": 0.828, "400 K": 0.894, "500 K": 0.93, "600 K": 0.952}, "notes_on_the_results": {"cautions": ["In this cell, halving or doubling the Gaussian changes the value at 100 K by 14%."]}}, "run_times": ["r²SCAN+rVV10 relaxation, perturbation theory and Allen–Feldman sums in our DFT code (100 atoms): 536 s on 16 vCPUs (AMD EPYC)."]}